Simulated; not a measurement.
{"material": "amorphous Hf₉₀Al₅La₅ oxynitride with 50% N", "nominal_atomic_percent": {"Al": 1.95, "Hf": 35.16, "La": 1.95, "N": 30.47, "O": 30.47}, "how_its_cells_were_made": "The learned potential PET-MAD-S 1.6 cooled 6 melts of about 100 atoms (starting temperature 4400 to 4500 K) at 96 to 99 K/ps, with its pressure corrected to DFT's, to 45% of their starting temperature, and then to 300 K in a few ps. VASP, in r²SCAN+rVV10 without spin, then relaxed each glass's atoms and volume at 0 K. Springs kept the hot anions from pairing. So fast a quench leaves more disorder than a real glass has, and the composition may really crystallise or unmix.", "cell": "Number 2 of 6. One cell's values scatter about the glass's.", "atoms_in_the_cell": {"Al": 2, "Hf": 34, "La": 2, "N": 30, "O": 29}, "structure": {"method": "A learned potential's quench, last relaxed in r²SCAN+rVV10 by our DFT code.", "cubic_cell_side_angstrom": 10.868, "positions_angstrom": {"Al": [[2.77, 8.52, 7.76], [1.07, 10.28, 0.9]], "Hf": [[5.18, 7.94, 6.15], [6.62, 5.43, 7.56], [5.8, 0.2, 6.32], [2.04, 7.7, 10.72], [0.94, 3.42, 10.28], [8.55, 3.22, 4.71], [9.58, 6.01, 5.53], [0.84, 3.28, 5.44], [4.4, 4.68, 9.92], [6.22, 5.57, 3.87], [0.14, 5.79, 2.72], [9.45, 1.14, 9.99], [6.79, 10.77, 0.78], [6.29, 8.42, 3.17], [3.51, 1.67, 0.79], [6.62, 2.58, 9.24], [1.45, 5.45, 7.96], [8.15, 8.63, 5.92], [3.09, 8.35, 3.05], [1.38, 0.65, 8.02], [3.49, 2.89, 7.43], [5.38, 7.42, 0.38], [9.12, 0.73, 6.87], [10.85, 1.84, 2.2], [4.48, 10.51, 9.16], [8.19, 0.21, 3.74], [7.52, 8.87, 8.93], [3.48, 5.71, 5.07], [2.73, 0.85, 4.54], [10.76, 8.54, 8.44], [0.4, 9.01, 5.29], [5.3, 2.42, 3.63], [9.52, 3.78, 8.08], [3.05, 4.97, 2.04]], "La": [[8.05, 4.01, 1.11], [9.4, 8.16, 0.96]], "N": [[4.59, 1.6, 5.4], [6.51, 9.57, 4.97], [9.16, 1.87, 3.26], [1.32, 9.53, 7.15], [10.85, 4.84, 9.3], [7.04, 3.79, 3.47], [4.4, 4.48, 3.51], [3.69, 1.56, 2.75], [6.47, 6.69, 1.95], [10.2, 4.47, 4.19], [5.45, 5.73, 5.89], [8.21, 4.68, 6.41], [6.92, 7.6, 7.35], [10.07, 2.65, 0.5], [2.48, 4.32, 6.16], [2.15, 9.71, 4.23], [1.5, 7.31, 8.77], [1.89, 1.65, 6.35], [4.47, 9.66, 7.17], [9.98, 7.78, 6.65], [3.1, 1.17, 8.97], [8.42, 1.92, 8.4], [6.07, 9.17, 10.28], [5.27, 3.78, 8.16], [3.56, 6.35, 0.51], [2.29, 6.39, 3.36], [0.2, 2.12, 8.9], [9.56, 10.18, 5.18], [4.69, 7.55, 4.18], [2.66, 4.14, 8.89]], "O": [[2.38, 9.2, 1.3], [10.85, 4.87, 6.69], [7.83, 4.34, 9.15], [5.71, 3.52, 0.04], [3.12, 3.56, 0.44], [5.83, 0.95, 8.23], [5.04, 0.64, 0.07], [7.56, 1.66, 0.06], [7.57, 1.35, 5.46], [5.7, 6.24, 9.57], [3.24, 7.18, 6.65], [1.61, 1.09, 0.73], [1.25, 2.11, 3.82], [10.14, 10.61, 8.34], [9.98, 2.46, 6.22], [4.91, 9.0, 1.88], [7.82, 9.6, 2.27], [10.56, 10.68, 1.89], [6.5, 0.93, 2.68], [0.62, 7.11, 1.12], [8.46, 10.21, 10.5], [9.08, 7.81, 9.53], [3.32, 8.9, 9.5], [7.68, 10.17, 7.35], [10.65, 7.34, 4.11], [9.3, 5.87, 1.7], [0.49, 9.34, 10.39], [7.8, 7.08, 4.56], [1.14, 4.2, 1.87]]}}, "density": {"method": "The volume that VASP's r²SCAN+rVV10 gave after the learned potential's quench.", "known_error": "It was 4% from the measured density (root mean square) in 45 oxide glasses and dense films.", "g_per_cm3": 9.42}, "thermal_conductivity": {"method": "Calculated by the harmonic theory of Allen and Feldman, in r²SCAN+rVV10 without spin, by our plane-wave PAW DFT code. That relaxed the cell's atoms again at its volume, to 0.003 eV/Å, and found its force constants by perturbation theory, at 500 eV and Γ. They were interpolated to 4×4×4 wavevectors, with the long-ranged forces of the Born charges. A mode's diffusivity sums its couplings to the others by the heat flux, and we gave that sum's delta function a Gaussian's standard deviation of 1.2 meV, which is four spacings of the lower half of the modes. The modes have Bose–Einstein statistics, and the structure is frozen at every temperature. Anharmonicity, the long free paths of sound waves, any electrons' heat and a film's interfaces are left out.", "known_error": "It usually reads low, and it failed its check on films. For about 55 bulk oxide glasses at room temperature, it gave a median 0.8 of the measured value, and 0.65 to 1.1 for eight in ten. About a quarter of those were measured as diffusivities, which we multiplied by our own heat capacities. For 19 oxide and nitride films the median was 0.8 too, but that range was 0.5 to 1.6, and it predicted the changes between one laboratory's films no better than assuming none. In–Zn and In–Ga–Zn oxides read 0.45 to 0.75, and no oxide of Hf or Zr could be checked. Other temperatures are nearly unchecked, and the cold values can be much lower still, as Si₃N₄'s was at 100 K.", "at_300_k_w_per_m_k": 0.792, "along_x_y_and_z_at_300_k_w_per_m_k": [0.831, 0.772, 0.773], "by_temperature_w_per_m_k": {"100 K": 0.402, "150 K": 0.54, "200 K": 0.649, "250 K": 0.732, "300 K": 0.792, "400 K": 0.87, "500 K": 0.914, "600 K": 0.94}}, "dielectric_response": {"method": "Perturbation theory in r²SCAN+rVV10 by our DFT code, on a shifted 2×2×2 mesh, with the ions' part from the harmonic modes at Γ. One soft mode can dominate that part in a cell.", "known_error": "These weren't themselves checked against measurements. In 356 oxide cells both constants were a median 2% above those of a method in VASP, whose static constant erred by about 25% against measured oxides. That one was 1.6 to 1.8 times too high for five of nine films with much La or Zr, and only 0.4 to 0.6 of the four highest measured constants, those of Nb₂O₅, SrTa₂O₆, LaLuO₃ and a bismuth borate.", "electronic_dielectric_constant": 5.74, "static_dielectric_constant": 22.8, "mean_born_charges_e": {"Al": 2.91, "Hf": 4.76, "La": 4.51, "N": -3.31, "O": -2.67}}, "run_times": ["r²SCAN+rVV10 relaxation, perturbation theory with a field and Allen–Feldman sums in our DFT code (97 atoms): 803 s on 16 vCPUs (AMD EPYC)."]}